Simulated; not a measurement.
{"formula": "AcHfIrO6", "space_group": "P312", "property": "Mössbauer parameters", "of": {"nucleus": "193Ir"}, "method": {"name": "r²SCAN", "program": "dft", "known_error": "These runs use the DFT code's usual PAW data, as the ground state did."}, "notes": ["The hyperfine field rests on the calculated magnetic order, leaves out its orbital and dipolar parts, which can be as large, and isn't given as a value. It has hardly been tested at this nucleus, and may be several times off.", "Spin–orbit coupling is left out, which can move the gradients at and beside Hf and Ir. In our tests it moved some heavy elements' by next to nothing, and Bi's in Bi₂Se₃ by over half.", "The gradients are those of the magnetic state, whose order, uneven filling of the orbitals or slight distortion can give a site a gradient or an asymmetry that the structure's symmetry forbids.", "The gradient at Ir depends on how its open d shell is filled, which spin–orbit coupling, left out here, can change. In our tests on four salts of Fe with nearly degenerate d orbitals, the splittings were mostly 1.6 to 3 times too large.", "The remaining notes are on the crystal's structure and ground state.", "The magnetic orders were compared without spin–orbit coupling, which is strong on Ir, and can change which is lowest.", "r²SCAN can choose the wrong magnetic order, or give one to a crystal that really has none."], "caution": "The crystal's structure or ground state is in some doubt; see the notes after the results.", "structure": {"cell": {"a": 5.333, "c": 5.417}, "sites": [["Ac", "1a", 0, 0, 0], ["Hf", "1d", "1/3", "2/3", 0.5], ["Ir", "1f", "2/3", "1/3", 0.5], ["O", "6l", 0.3766, 0.0152, 0.707]], "relaxed_in": "r²SCAN", "starting_structure": "a calculated one from the Alexandria database"}, "values": {"sites": {"Ir": {"isomer_shift_mm_per_s": -0.22, "quadrupole_splitting_mm_per_s": 3.36, "Vzz_1e21_V_per_m2": 21.7, "asymmetry": 0.08, "Vzz_axis": "towards a neighbouring O", "contact_hyperfine_field_T": null}}}, "ground_state": {"method": "r²SCAN", "program": "dft", "energy_above_hull_meV_per_atom": 72, "magnetic_order": "antiferromagnetic"}, "notes_on_the_results": {"notes": ["The parameters are for atoms at rest. Velocities are for the γ ray of 73 keV. The splitting has the sign of eQVzz, for the ground level's tabulated quadrupole moment Q of +751 mb (Stone, IAEA, INDC(NDS)-0833, 2021).", "At Ir the calculation gives a contact hyperfine field of size 66.3 T.", "By Löwdin's projections in the DFT code, Ir's d orbitals hold 6.74 electrons, and dxy + dx²−y² − (dxz + dyz)/2 − dz² is +0.51, with z along the axis of Vzz. These counts move charge from anions to cations, so they compare only between sites with like neighbours, and to about 0.03 electron. A positive imbalance makes Vzz more positive, but uneven p orbitals, which aren't counted, often outweigh it.", "The isomer shift is against Ir metal, from the density at the nucleus by a straight line that is fitted to the measured shifts of 7 sites. So few sites make the known error itself unsure, and five of them are complex ions, which we calculated in salts of our own choice.", "The remaining notes are on the crystal's structure and ground state.", "A distortion to a lower symmetry strains the crystal by up to 1.1% and shifts atoms by up to 0.06 Å, which is averaged out in the structure that is given.", "Without a U, the gap in r²SCAN of a compound with moments on an open d shell can be several times too narrow.", "By the formula's charges, its Ir has four 5d electrons, and in an octahedron spin–orbit coupling usually leaves such an ion with no moment (J = 0). So the real crystal may well have no moments on Ir, and no order of them. In our tests K₂OsBr₆ and Ba₂YIrO₆ kept their moments even with the coupling, though both are really non-magnetic (Warzanowski et al., doi:10.1103/PhysRevB.108.125120, 2023; and Hammerath et al., arXiv:1707.06027, 2017)."]}, "run_times": {"this_property": ["r²SCAN single point with electric field gradients (18 atoms, 147 k-points, spin-polarised): 2.8 min on 4 vCPUs (Intel Xeon).", "r²SCAN single point (18 atoms, 147 k-points, spin-polarised): 1.7 min on 16 vCPUs (Intel Xeon).", "Together these used 38 vCPU-minutes."]}}